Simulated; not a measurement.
{"formula": "TbMn2O5", "space_group": "Pbam", "property": "relaxed structure and formation energy", "method": {"name": "r²SCAN+U (U = 1.7 eV on Mn)", "program": "our DFT code", "known_error": "On oxides and halides with a U in our tests, it missed measured formation enthalpies by 0.03 eV per atom and volumes by 1% on average. Its competing phases and elements may have used any of our builds. Put on one zero, their energies agreed within 0.13 meV per atom in nine of ten, but about one magnetic run in fifty ended in another state."}, "notes": ["A learned potential took the relaxation's first steps, and DFT finished it. No distortion of lower symmetry was looked for, except any that an order of spins or orbitals brings, so the crystal may be unstable against one.", "The hull is built from a list of measured and predicted phases of these elements, in the same method. Most of those were relaxed by a learned potential and then loosely by DFT, which in a few left the potential's cell as it was.", "The energies of the metals with a U, and of O₂, F₂ and Cl₂, each have a shift that is fitted to measured formation enthalpies.", "A label such as Mn1 counts that element's sites, in the structure's order.", "The formation energy is relative to hcp Tb (taken without spin, though weak 5d moments would lower that metal by about 20 meV per atom in r²SCAN with 4f frozen), Mn's fitted energy and O₂'s fitted energy.", "Our list of phases has no other structure of this formula, so none was compared.", "Tb is calculated as trivalent, with its 4f electrons held in the core, so their moment and levels are left out. Its PAW file is pslibrary's, regenerated with an added f projector that was set by agreement with VASP.", "Holding 4f in the core leaves false steps in formation energy from one lanthanide to the next. In our tests against measurement, and relative to La₂O₃, the sesquioxides in plain r²SCAN are bound too weakly by 0.4 eV for each Pr, 0.25 for Nd and 0.1 for Sm, and too strongly by up to 0.1 for Tb to Er and 0.2 for Tm. Gd's and Lu's, with 4f in the valence, are 0.15 and 0.2 too weak on that scale. The steps are smaller in alloys. The energy above the hull mostly cancels these steps. A frozen 4f shell overstates the lanthanides' contraction. In our r²SCAN tests against measured cells, insulators' volumes were typically 2% too large with Pr or Nd and 1 to 2% too small with Dy to Tm, against 0.5% too large with Y, La or Lu. Tb's filled 4f level can really lie above the anions' bands, and narrow the gap greatly. Tb₂O₃'s measured optical gap is 3.8 eV (quoted by Gillen et al., arXiv:1208.0503), while in our test HSE06 gave 5.1 with Tb's 4f shell frozen.", "Its gap is called direct or indirect in the zone of the magnetic cell, which is twice as large as the crystal's primitive cell and folds its bands.", "In our tests on oxides, the gap in r²SCAN with a U missed measured ones by 0.5 eV on average, and was about as often too wide as too narrow.", "r²SCAN+U can choose the wrong magnetic order, or give one to a crystal that really has none."], "caution": "Some of these results are doubtful; see the notes after them.", "structure": {"cell": {"a": 7.279, "b": 8.51, "c": 5.69}, "sites": [["Tb", "4g", 0.1375, 0.3285, 0], ["Mn", "4e", 0, 0, 0.255], ["Mn", "4h", 0.0872, 0.6506, 0.5], ["O", "4f", 0, 0.5, 0.2721], ["O", "4g", 0.1622, 0.0553, 0], ["O", "4h", 0.1515, 0.0668, 0.5], ["O", "8i", 0.1043, 0.7939, 0.2433]], "relaxed_in": "r²SCAN+U (U = 1.7 eV on Mn)", "before_relaxation": {"source": "a calculated one from the Materials Project", "space_group": "Pbam", "cell": {"a": 7.268, "b": 8.494, "c": 5.685}, "sites": [["Tb", "4g", 0.1375, 0.3286, 0], ["Mn", "4e", 0, 0, 0.2545], ["Mn", "4h", 0.0884, 0.6505, 0.5], ["O", "4f", 0, 0.5, 0.2724], ["O", "4g", 0.1627, 0.0556, 0], ["O", "4h", 0.1533, 0.0661, 0.5], ["O", "8i", 0.1047, 0.7936, 0.2445]]}}, "values": {"formation_energy_eV_per_atom": -2.686, "energy_above_hull_meV_per_atom": 0, "band_gap_eV": 1.77, "gap_is_direct": false, "least_direct_gap_eV": 1.8, "density_g_per_cm3": 6.57, "volume_Å3_per_atom": 11.02, "magnetic_order_without_4f_moments": "antiferromagnetic", "kind_of_order_is_decided_in_this_method": true, "net_moment_without_4f_moments_μB_per_formula_unit": 0.0, "dimensions_of_bonding": 3, "is_polar": false, "nearest_neighbours_Å": {"Mn–O": 1.87, "Tb–O": 2.33}, "neighbours": {"Tb": "8 O at 2.33 to 2.47 Å", "Mn1": "6 O (2 at 1.87, 2 at 1.91 and 2 at 1.93 Å) [MnO₆ octahedron, angles 82 to 97°]", "Mn2": "5 O (2 at 1.91, 2 at 1.93 and 1 at 2.03 Å) [MnO₅ square pyramid]", "O1 and O2": "2 Mn at 1.93 Å (96 to 98° apart) and 2 Tb at 2.33 to 2.42 Å", "O3": "3 Mn (2 at 1.87 and 1 at 2.03 Å)", "O4": "2 Mn at 1.91 Å (122° apart) and 2 Tb at 2.35 and 2.47 Å"}, "shortest_distances_of_other_pairs_Å": {"Mn–Mn": 2.79, "Tb–Mn": 3.29, "Tb–Tb": 3.54}, "lowest_mixture_of_other_formulas": [{"formula": "Tb2Mn2O7", "space_group": "Fd-3m", "share_of_atoms": 0.688, "formation_energy_eV_per_atom": -2.907, "structure_is_from": "the Materials Project"}, {"formula": "Mn2O3", "space_group": "Pbca", "share_of_atoms": 0.312, "formation_energy_eV_per_atom": -2.018, "structure_is_from": "the Materials Project"}], "energy_above_that_mixture_meV_per_atom": -57}, "measured": ["Measured: band gap 1.4 eV (orthorhombic RMn2O5 type, optical spectroscopy).", "Measured: density 6.52 g/cm³ (X-ray).", "Measured: optical gap 1.7 eV (ellipsometry).", "Measured: optical gap 1.7 eV (approximate, ellipsometry)."], "notes_on_the_results": {"notes": ["Through its 8 O, Tb shares edges with 3 Tb and 6 Mn, and corners with 2 Tb and 4 Mn. Through its 6 O, Mn1 shares edges with 4 Tb and 2 Mn, and corners with 4 Mn (Mn–O–Mn 122 to 131°). Through its 5 O, Mn2 shares edges with 2 Tb and 1 Mn, and corners with 4 Tb and 4 Mn (Mn–O–Mn 122 to 131°).", "The relaxed crystal is itself among the listed phases, one from the Materials Project, and the Materials Project or the COD lists a sample in its space group.", "Occupations of the d shells' natural orbitals, out of 1 for each spin, with U = 1.7 eV on Mn: Mn1, majority 0.99 × 3, 0.51, 0.48 and minority 0.33, 0.31, 0.13, 0.12, 0.11; Mn2, majority 1.00, 0.99 × 2, 0.96, 0.46 and minority 0.26, 0.14, 0.09, 0.08 × 2.", "The electrons with a U may settle in several states, and this is the lowest that a search found in this cell."]}, "run_times": {"relaxation_and_ground_state": ["The learned potential PET-OMat, first guess at the structure, which DFT may not use (32 atoms): 12 s on 4 vCPUs (AMD EPYC).", "Our DFT code, r²SCAN+U single point, 10 runs (32 atoms, spin-polarised): from 46 s (24 k-points, light settings) to 87 s (24 k-points) on 4 vCPUs, summing to 11 min.", "Our DFT code, r²SCAN+U single point, 44 runs (spin-polarised): from 9 s (32 atoms, 24 k-points, light settings) to 2.0 min (64 atoms, 64 k-points) on 16 vCPUs (AMD EPYC), summing to 16 min.", "Our DFT code, r²SCAN+U search for the lowest filling of the orbitals, 2 runs (spin-polarised, light settings): 3.1 min (32 atoms, 8 k-points) and 4.3 min (64 atoms, 6 k-points) on 4 vCPUs (AMD EPYC).", "Our DFT code, r²SCAN+U relaxation, 4 runs (spin-polarised): from 18 s (32 atoms, 24 k-points, 6 steps) to 65 s (64 atoms, 12 k-points, 5 steps) on 16 vCPUs (AMD EPYC), summing to 2.2 min.", "Our DFT code, r²SCAN+U single point with band energies, 2 runs (64 atoms, 64 k-points, spin-polarised): 3.1 min (bands at 23 k-points) and 3.2 min (bands at 33 k-points) on 16 vCPUs (AMD EPYC).", "Together these used 7.9 vCPU-hours."]}}